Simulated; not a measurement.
{"step": "SiH3SiHSiH3* → SiH3SiH* + SiH3*", "face": "C49-TiSi₂(021)", "about": "Part of a network of reactions for the thermal atomic layer deposition of TiSi2 on itself. The slab was cut from the crystal at rev-vdW-DF2's lattice (a = 3.537, b = 13.585, c = 3.572 Å), and is 8.6 Å thick, with its lowest 56% of atoms held and Si outermost. In rev-vdW-DF2 it had the lowest surface energy, by only 0.1%, of 34 endings of 9 low-index faces that aren't polar, each in its smallest cell, at chemical potentials midway between those of the film's equilibria with its two neighbouring solids. In rev-vdW-DF2's tests of this slab with Cl, CO and an adatom, a finer k-mesh than the energies' moved an energy of adsorption by up to 0.010 eV (0.7%), a wider cell (where the site was the same) by 0.01 eV (0.8%), and more held layers by 0.04 eV (3.3%), where the percentages are of those energies' mean size. By rev-vdW-DF2's static energies this ending would take up more Si even at the film's Si-poor limit, so a lone fragment here binds to a face that would probably be partly covered. The solid TiSi2 of a cycle's reactions is the usual form, against which this one's static energy is -0.015 eV an atom in rev-vdW-DF2. The film is taken to be this form of the crystal, though it may grow in another, or be amorphous.", "method": "Plane-wave PAW DFT in our DFT code. rev-vdW-DF2 made the structures and vibrations, from starts that learned potentials proposed, and r²SCAN+rVV10, optB88-vdW and RPBE are single points on those structures. optB88-vdW is close kin to rev-vdW-DF2, so their agreement shows little, and RPBE has no dispersion, so it binds large fragments too weakly. A star marks what is adsorbed. Each fragment is alone in its cell on a clean face, where a film that grows is crowded and rough. Energies are electronic, with no zero-point energy unless they say so. The slab is Ti30Si60, with its lowest 50 atoms held, in a cell of 1.36 nm² by 27.5 Å, with a dipole correction. Its k-mesh is 2×2 shifted for structures and 3×3 for energies, which are extrapolated from a Gaussian smearing of 0.2 eV. Each energy had a search for lower electronic states. rev-vdW-DF2's also tested for a magnet, and the other methods have spin only where it found one. Wavenumbers are with the slab held still, so by the reduced mass the stretch of a bond to one of its atoms is too low, by up to about half where that atom is much the lighter. Reactants and products are each at their lowest found, and apart, from runs that aren't among those timed here. Atoms count as bonded within 1.22 times the sum of their covalent radii plus 0.1 Å, and hollows of different stacking aren't told apart.", "search": "The learned potential PET-MAD began 18 scans and 40 guesses with the bonds half made, and refined the lowest, which it also tried at 24 other places. Another learned potential climbed from 32 copies of the lowest tops. DFT tried 2 of the lowest paths, and a lower one may exist. Moves between sites and conformers are taken to be faster than the step. One calculator jumped between all these structures, which is the likely cause of any warning on its trajectory's energy.", "known_errors": ["Against 15 barriers of small molecules on Ru, Rh, Ir and NiAl, derived from measurements (three are those of functionals that match molecular beams, one of them RPBE), the mean absolute error was 0.41 eV (46% of the mean size) in rev-vdW-DF2, 0.50 (55%) in r²SCAN+rVV10, 0.35 (39%) in optB88-vdW and 0.16 (18%) in RPBE. On average rev-vdW-DF2 put the 7 from the gas 0.56 eV (77%) too low, the 5 splittings on the surface 0.29 eV (31%) too low and the 3 recombinations 0.28 eV (22%) too high. In rev-vdW-DF2, 29 differences between them of over 0.2 eV (0.87 on average) were 58% off, and 86% had the right sign. So rev-vdW-DF2 missed our pass mark (0.2 eV and 25%, with differences under 50% off and 85% right in sign). RPBE met it. Trends between faces are barely tested. No measured case had a halogen, a precursor or a large ligand, or was on Mo or a silicide.", "A random 162 steps were searched again on PET-MAD alone, about three times as hard and from another seed. In rev-vdW-DF2 its top was over 0.1 eV lower (about 14% of a typical barrier) in 24, and that much higher in 11. Only 10 of the lower ones were converged saddles that lead to the products, and those were at most 0.5 eV lower.", "As a test of the program alone, VASP made r²SCAN+rVV10 single points on the same structures for 1099 steps of smaller fragments without spin. Its barriers differed from our DFT code's by a mean 0.004 eV (0.6% of their mean size), and by at most 0.03."], "outcome": "The top is a saddle that was converged on DFT's forces, with a negative curvature along its mode. DFT relaxations from its two sides gave the structures before and after it. Those could stop at 0.05 eV/Å, so either may be a shelf and no true minimum.", "top_above_the_reactants_eV": {"rev-vdW-DF2": 0.37, "r²SCAN+rVV10": 0.42, "optB88-vdW": 0.5, "RPBE": 0.42, "range": "0.13 eV, 30% of their mean size (0.13 eV without RPBE)"}, "reaction_energy_eV": {"rev-vdW-DF2": -0.7, "r²SCAN+rVV10": -0.79, "optB88-vdW": -0.52, "RPBE": -0.4, "range": "0.39 eV, 65% of their mean size (0.27 eV without RPBE)", "signs": "agree"}, "rates": {"about": "By transition-state theory, at kT/h over the highest in free energy of the top and the two sides, with no tunnelling, diffusion or count of equivalent paths. Where two fragments meet, a constant is per site, and is to be multiplied by both coverages. The adsorbate's atoms vibrate harmonically on a rigid slab, with imaginary modes and those under 50 cm⁻¹ raised to that, which understates the entropy of what is loosely bound.", "°C": [200, 300, 400], "forward": {"rev-vdW-DF2_zero_point_change_to_the_top_eV": -0.04, "rev-vdW-DF2_prefactor_over_the_top_at_300_°C_per_s": "4.3e+12", "log10_rate_constant_per_s": {"rev-vdW-DF2": [9.1, 9.7, 10.2], "r²SCAN+rVV10": [8.6, 9.3, 9.8], "optB88-vdW": [7.7, 8.6, 9.2], "RPBE": [8.6, 9.3, 9.9], "range": [1.4, 1.1, 1.0], "range_without_RPBE": [1.4, 1.1, 1.0]}}, "backward": {"rev-vdW-DF2_zero_point_change_to_the_top_eV": -0.03, "rev-vdW-DF2_prefactor_over_the_top_at_300_°C_per_s": "1.0e+14", "log10_rate_constant_per_s": {"rev-vdW-DF2": [2.8, 4.8, 6.2], "r²SCAN+rVV10": [1.4, 3.6, 5.2], "optB88-vdW": [3.3, 5.2, 6.6], "RPBE": [5.5, 7.0, 8.1], "range": [4.1, 3.4, 2.9], "range_without_RPBE": [1.9, 1.6, 1.4]}}}, "in_rev-vdW-DF2": {"apart": {"SiH3SiHSiH3*": "Si to 1 Ti; H to 1 Ti (×2); Si to 1 Si and 1 Ti", "SiH3*": "Si to 1 Si and 1 Ti; H to 1 Ti", "SiH3SiH*": "Si to 2 Si and 1 Ti; Si to 1 Si and 2 Ti; H to 1 Ti (×2)"}, "along_the_path": {"before": {"eV_against_the_top_on_the_structures_mesh": 0.0, "parting_Si5–Si7_Å": 2.57, "bonded": "Si to 1 Si and 2 Ti; H to 1 Ti (×2); Si to 2 Si and 1 Ti"}, "top": {"eV_against_the_top_on_the_structures_mesh": 0.0, "parting_Si5–Si7_Å": 2.67, "bonded": "Si to 1 Si and 2 Ti; H to 1 Ti (×2); Si to 2 Si and 1 Ti"}, "after": {"eV_against_the_top_on_the_structures_mesh": -0.28, "parting_Si5–Si7_Å": 3.68, "bonded": "Si to 1 Si and 2 Ti; H to 1 Ti (×2); Si to 1 Si and 1 Ti"}}, "at_the_top": {"bonds_to_the_slab_Å": {"Si5–Si(s)": [2.53], "Si5–Ti(s)": [2.66, 2.72], "H6–Ti(s)": [1.9], "Si7–Si(s)": [2.52, 2.81], "Si7–Ti(s)": [2.83], "H8–Ti(s)": [1.9]}, "own_bonds_Å": {"Si1–H2": 1.5, "Si1–H3": 1.49, "Si1–H4": 1.49, "Si1–Si5": 2.37, "Si5–H6": 1.62, "Si5–Si7": 2.67, "Si7–H8": 1.63, "Si7–H9": 1.51, "Si7–H10": 1.51}, "bader_charge_e": -0.52, "bader_charges_e": {"Si1": 2.03, "Si5": 0.23, "Si7": 1.6}, "work_function_eV": {"clean": 4.95, "with_it": 4.78}, "d_band_centre_of_the_bonded_atoms_when_clean_eV": 1.01, "largest_move_of_a_slab_atom_Å": 0.2, "wavenumbers_cm-1": "34 53 72 102 124 154 164 184 240 364 420 424 483 496 567 593 666 833 890 903 915 1166 1195 1400 1444 2015 2049 2137 2150 2161", "structure_Å": "Si1 0.00 0.00 3.17; H2 -0.42 -1.12 4.07; H3 -0.86 1.19 3.44; H4 1.43 0.33 3.44; Si5 -0.31 -0.63 0.91; H6 1.12 -1.40 0.83; Si7 -1.90 -2.71 1.42; H8 -3.12 -3.57 0.77; H9 -1.37 -3.78 2.34; H10 -2.77 -1.85 2.30; Ti(s) 1.34 -1.34 -1.05; Ti(s) -1.31 0.94 -1.06; Si(s) 1.17 1.24 0.07; Ti(s) -2.90 -3.50 -1.11; Si(s) -0.30 -3.34 -0.43; Si(s) -3.04 -0.87 -0.36"}}, "doubts": ["Some of these results are doubtful; see the notes after them."], "notes_on_the_results": {"doubts": ["On a rigid slab the saddle has no imaginary mode, so its lowest one is left out of the rates."]}, "run_times": ["a search for a fragment's poses with the learned potential PET-MAD (100 atoms): 582 s on 16 vCPUs (AMD EPYC).", "a search for a step's saddles with the learned potential PET-MAD (100 atoms): 1,876 s on 16 vCPUs (Intel Xeon).", "rev-vdW-DF2 search for a saddle and its ends in our DFT code, with the learned potential PET-MAD choosing the steps (100 atoms): 749 s on 16 vCPUs (AMD EPYC).", "rev-vdW-DF2 relaxation of a slab in our DFT code (90 atoms): 52 s on 16 vCPUs (Intel Xeon).", "rev-vdW-DF2 single point on a slab in our DFT code, with a search for lower electronic states, 3 runs (90 to 100 atoms): 22 to 345 s each on 16 vCPUs (AMD EPYC).", "r²SCAN+rVV10 single point on a slab in our DFT code, with a search for lower electronic states, 2 runs (90 to 100 atoms): 124 to 261 s each on 16 vCPUs (AMD EPYC).", "optB88-vdW single point on a slab in our DFT code, with a search for lower electronic states, 2 runs (90 to 100 atoms): 68 to 124 s each on 16 vCPUs (AMD EPYC, Intel Xeon).", "RPBE single point on a slab in our DFT code, with a search for lower electronic states, 2 runs (90 to 100 atoms): 38 to 56 s each on 16 vCPUs (AMD EPYC).", "searches for saddles and their ends with a learned potential, and not DFT (100 atoms): 19 s on one shared H100.", "rev-vdW-DF2 force constants of an adsorbate by finite differences in our DFT code, 2 runs (100 atoms): 416 to 548 s each on 16 vCPUs (AMD EPYC, Intel Xeon)."]}